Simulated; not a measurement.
{"formula": "CaCo2GeSi", "space_group": "I4mm", "property": "band gap", "method": {"name": "HSE06, without phonons or spin–orbit coupling", "program": "dft", "known_error": "In our tests HSE06 closed several narrow gaps, of up to 0.3 eV, and an optical one of 0.75 eV. A zero can also be false where the real crystal has a lower symmetry."}, "notes": ["The remaining notes are on the crystal's structure and ground state.", "r²SCAN puts the magnetic metals Cr, Fe and Co too low in energy beside many of their compounds, so one that has been made can seem unstable, most of all where that element is among its competing phases."], "values": {"band_gap_eV": 0.0}, "structure": {"cell": {"a": 3.898, "c": 10.088}, "sites": [["Ca", "2a", 0, 0, 0], ["Co", "4b", 0, 0.5, 0.2446], ["Ge", "2a", 0, 0, 0.3697], ["Si", "2a", 0, 0, 0.6356]], "relaxed_in": "r²SCAN", "starting_structure": "a calculated one from the Open Quantum Materials Database"}, "ground_state": {"method": "r²SCAN", "program": "dft", "energy_above_hull_meV_per_atom": 19, "band_gap_eV": 0.0, "magnetic_order": "none"}, "run_times": {"this_property": ["HSE06 single point with band energies (5 atoms, 243 k-points, bands at 7 k-points): 11 s on 16 vCPUs (AMD EPYC)."]}}